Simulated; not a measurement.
{"series": "Wurtzites with 12 Ga on cation sites, in a cell of 48 formula units, stress-free", "what_changes": "the host", "about": "These values are gathered from the members' own records, and the series may have further members that aren't given here. A pair of members is compared in the methods that have both. The methods disagree on it if two put it in opposite orders, each by more than any stated margin, and it's otherwise too close to tell if one is within that margin. Signs are counted likewise. A percentage is null where the mean size is within the margin. Agreement between methods doesn't show that they're right.", "quantities": [{"quantity": "the rock salt phase's energy over the wurtzite phase's, in meV per formula unit", "methods_and_checks": ["DFT, from structures that the learned potential PET-MAD proposed. Each semilocal functional has its own relaxations, and any other method is a single point on those of r²SCAN+rVV10. Rock salt's cations are always quasi-random. The nearest checks against measurements follow, for r²SCAN+rVV10. The dopant's share past which rock salt is lower than wurtzite, against where it first appears in films: 33% off on 4 values (mark 25%). This missed our marks. It's 49% against 35 to 40% in AlScN, 37% against 58% in ZnMgO, and 19% against 30% in AlCrN."], "members": [{"member": "Al0.75Sc0.25N", "r²SCAN+rVV10": 280.0, "r²SCAN": 328.6, "PBEsol": 213.7, "LDA": 198.8, "HSE06": 301.9}, {"member": "Al0.67Sc0.33N", "r²SCAN+rVV10": 208.7, "r²SCAN": 258.3, "PBEsol": 151.2, "LDA": 133.2, "HSE06": 235.5}], "agreement": {"margin": 2.0, "all methods": {"on_each_member's_sign": {"agree": 2, "disagree": 0}, "on_each_pair's_order": {"agree": 1, "disagree": 0}}, "r²SCAN against r²SCAN+rVV10": {"on_each_member's_sign": {"agree": 2, "disagree": 0}, "on_each_pair's_order": {"agree": 1, "disagree": 0}, "mean_difference": 49.1, "mean_absolute_difference_as_percent_of_the_mean_size": 20.1, "mean_absolute_difference_in_changes_between_members_as_percent_of_their_mean_size": 1.4}, "PBEsol against r²SCAN+rVV10": {"on_each_member's_sign": {"agree": 2, "disagree": 0}, "on_each_pair's_order": {"agree": 1, "disagree": 0}, "mean_difference": -61.9, "mean_absolute_difference_as_percent_of_the_mean_size": 25.3, "mean_absolute_difference_in_changes_between_members_as_percent_of_their_mean_size": 12.3}, "LDA against r²SCAN+rVV10": {"on_each_member's_sign": {"agree": 2, "disagree": 0}, "on_each_pair's_order": {"agree": 1, "disagree": 0}, "mean_difference": -78.3, "mean_absolute_difference_as_percent_of_the_mean_size": 32.1, "mean_absolute_difference_in_changes_between_members_as_percent_of_their_mean_size": 8.0}, "HSE06 against r²SCAN+rVV10": {"on_each_member's_sign": {"agree": 2, "disagree": 0}, "on_each_pair's_order": {"agree": 1, "disagree": 0}, "mean_difference": 24.3, "mean_absolute_difference_as_percent_of_the_mean_size": 10.0, "mean_absolute_difference_in_changes_between_members_as_percent_of_their_mean_size": 6.9}}}, {"quantity": "the wurtzite phase's gap, in eV", "methods_and_checks": ["DFT, from structures that the learned potential PET-MAD proposed. Each semilocal functional has its own relaxations, and any other method is a single point on those of r²SCAN+rVV10. The gap counts a defect's level. The nearest checks against measurements follow. The HSE06 gap, against AlScN, AlBN, AlYN and ZnMgO films: 12% off on 13 values (mark 10%); the changes are 39% off; 7 of 8 go the right way. This missed our marks."], "members": [{"member": "Al0.75Sc0.25N", "r²SCAN+rVV10": 3.84, "r²SCAN": 3.85, "PBEsol": 3.28, "LDA": 3.44, "HSE06": 4.62}, {"member": "Al0.67Sc0.33N", "r²SCAN+rVV10": 3.7, "r²SCAN": 3.72, "PBEsol": 3.18, "LDA": 3.22, "HSE06": 4.49}], "agreement": {"margin": 0.03, "all methods": {"on_each_member's_sign": {"agree": 2, "disagree": 0}, "on_each_pair's_order": {"agree": 1, "disagree": 0}}, "r²SCAN against r²SCAN+rVV10": {"on_each_member's_sign": {"agree": 2, "disagree": 0}, "on_each_pair's_order": {"agree": 1, "disagree": 0}, "mean_difference": 0.015, "mean_absolute_difference_as_percent_of_the_mean_size": 0.4, "mean_absolute_difference_in_changes_between_members_as_percent_of_their_mean_size": 7.1}, "PBEsol against r²SCAN+rVV10": {"on_each_member's_sign": {"agree": 2, "disagree": 0}, "on_each_pair's_order": {"agree": 1, "disagree": 0}, "mean_difference": -0.54, "mean_absolute_difference_as_percent_of_the_mean_size": 14.3, "mean_absolute_difference_in_changes_between_members_as_percent_of_their_mean_size": 28.6}, "LDA against r²SCAN+rVV10": {"on_each_member's_sign": {"agree": 2, "disagree": 0}, "on_each_pair's_order": {"agree": 1, "disagree": 0}, "mean_difference": -0.44, "mean_absolute_difference_as_percent_of_the_mean_size": 11.7, "mean_absolute_difference_in_changes_between_members_as_percent_of_their_mean_size": 57.1}, "HSE06 against r²SCAN+rVV10": {"on_each_member's_sign": {"agree": 2, "disagree": 0}, "on_each_pair's_order": {"agree": 1, "disagree": 0}, "mean_difference": 0.785, "mean_absolute_difference_as_percent_of_the_mean_size": 20.8, "mean_absolute_difference_in_changes_between_members_as_percent_of_their_mean_size": 7.1}}}, {"quantity": "the barrier to uniform reversal by the layered hexagonal structure, in meV per formula unit", "methods_and_checks": ["DFT, from structures that the learned potential PET-MAD proposed. Each semilocal functional has its own relaxations, and any other method is a single point on those of r²SCAN+rVV10. A barrier is its top over the starting state, so it leaves out the larger climb from any lower structure on the way. Barriers have no measured values. The nearest checks against measurements follow, for r²SCAN+rVV10. The steepest slope of a uniform reversal's energy against its polarisation, in stress-free cells, against alloy films' coercive fields: 4.0 times as large on 9 values (mark 50%). This missed our marks. In clamped AlScN it's 6 times. Films switch by nuclei and moving walls. That slope's relative changes, against those of coercive fields: the changes are 39% off; 12 of 14 go the right way. This met our marks."], "members": [{"member": "Al0.75Sc0.25N", "r²SCAN+rVV10": 186.3, "r²SCAN": 197.4, "PBEsol": 152.8, "LDA": 149.0, "HSE06": 187.5}, {"member": "Al0.67Sc0.33N", "r²SCAN+rVV10": 136.3, "r²SCAN": 147.7, "PBEsol": 106.2, "LDA": 100.2, "HSE06": 138.7}], "agreement": {"margin": 2.0, "all methods": {"on_each_member's_sign": {"agree": 2, "disagree": 0}, "on_each_pair's_order": {"agree": 1, "disagree": 0}}, "r²SCAN against r²SCAN+rVV10": {"on_each_member's_sign": {"agree": 2, "disagree": 0}, "on_each_pair's_order": {"agree": 1, "disagree": 0}, "mean_difference": 11.2, "mean_absolute_difference_as_percent_of_the_mean_size": 7.0, "mean_absolute_difference_in_changes_between_members_as_percent_of_their_mean_size": 0.6}, "PBEsol against r²SCAN+rVV10": {"on_each_member's_sign": {"agree": 2, "disagree": 0}, "on_each_pair's_order": {"agree": 1, "disagree": 0}, "mean_difference": -31.8, "mean_absolute_difference_as_percent_of_the_mean_size": 19.7, "mean_absolute_difference_in_changes_between_members_as_percent_of_their_mean_size": 6.8}, "LDA against r²SCAN+rVV10": {"on_each_member's_sign": {"agree": 2, "disagree": 0}, "on_each_pair's_order": {"agree": 1, "disagree": 0}, "mean_difference": -36.7, "mean_absolute_difference_as_percent_of_the_mean_size": 22.8, "mean_absolute_difference_in_changes_between_members_as_percent_of_their_mean_size": 2.4}, "HSE06 against r²SCAN+rVV10": {"on_each_member's_sign": {"agree": 2, "disagree": 0}, "on_each_pair's_order": {"agree": 1, "disagree": 0}, "mean_difference": 1.8, "mean_absolute_difference_as_percent_of_the_mean_size": 1.1, "mean_absolute_difference_in_changes_between_members_as_percent_of_their_mean_size": 2.4}}}, {"quantity": "the barrier on the lowest free path found, in meV per formula unit", "methods_and_checks": ["DFT, from structures that the learned potential PET-MAD proposed. Each semilocal functional has its own relaxations, and any other method is a single point on those of r²SCAN+rVV10. A barrier is its top over the starting state, so it leaves out the larger climb from any lower structure on the way. On a free path the rows of atoms needn't reverse in step, so its barrier depends on the cell's size. The main method is r²SCAN+rVV10. The other methods have only the saddle that is highest in the main one. Barriers have no measured values. The nearest checks against measurements follow, for r²SCAN+rVV10. The steepest slope of a uniform reversal's energy against its polarisation, in stress-free cells, against alloy films' coercive fields: 4.0 times as large on 9 values (mark 50%). This missed our marks. In clamped AlScN it's 6 times. Films switch by nuclei and moving walls. That slope's relative changes, against those of coercive fields: the changes are 39% off; 12 of 14 go the right way. This met our marks."], "members": [{"member": "Al0.75Sc0.25N", "r²SCAN+rVV10": 83.0, "r²SCAN": 80.6, "PBEsol": 78.8, "LDA": 81.7, "HSE06": 79.5}, {"member": "Al0.67Sc0.33N", "r²SCAN+rVV10": 70.1, "r²SCAN": 68.0, "PBEsol": 66.0, "LDA": 67.8, "HSE06": 66.8}], "agreement": {"margin": 2.0, "all methods": {"on_each_member's_sign": {"agree": 2, "disagree": 0}, "on_each_pair's_order": {"agree": 1, "disagree": 0}}, "r²SCAN against r²SCAN+rVV10": {"on_each_member's_sign": {"agree": 2, "disagree": 0}, "on_each_pair's_order": {"agree": 1, "disagree": 0}, "mean_difference": -2.25, "mean_absolute_difference_as_percent_of_the_mean_size": 2.9, "mean_absolute_difference_in_changes_between_members_as_percent_of_their_mean_size": 2.3}, "PBEsol against r²SCAN+rVV10": {"on_each_member's_sign": {"agree": 2, "disagree": 0}, "on_each_pair's_order": {"agree": 1, "disagree": 0}, "mean_difference": -4.15, "mean_absolute_difference_as_percent_of_the_mean_size": 5.4, "mean_absolute_difference_in_changes_between_members_as_percent_of_their_mean_size": 0.8}, "LDA against r²SCAN+rVV10": {"on_each_member's_sign": {"agree": 2, "disagree": 0}, "on_each_pair's_order": {"agree": 1, "disagree": 0}, "mean_difference": -1.8, "mean_absolute_difference_as_percent_of_the_mean_size": 2.4, "mean_absolute_difference_in_changes_between_members_as_percent_of_their_mean_size": 7.8}, "HSE06 against r²SCAN+rVV10": {"on_each_member's_sign": {"agree": 2, "disagree": 0}, "on_each_pair's_order": {"agree": 1, "disagree": 0}, "mean_difference": -3.4, "mean_absolute_difference_as_percent_of_the_mean_size": 4.4, "mean_absolute_difference_in_changes_between_members_as_percent_of_their_mean_size": 1.6}}}, {"quantity": "the polarisation that reverses by the layered hexagonal structure, in μC/cm²", "methods_and_checks": ["DFT, from structures that the learned potential PET-MAD proposed. Each semilocal functional has its own relaxations, and any other method is a single point on those of r²SCAN+rVV10. The nearest checks against measurements follow, for r²SCAN+rVV10. The polarisation, against the remanent one of AlScN, AlBN, AlYN, AlGdN, GaScN and ZnMgO films: 7% off on 15 values (mark 10%); the changes are 37% off; 6 of 6 go the right way. This met our marks."], "members": [{"member": "Al0.75Sc0.25N", "r²SCAN+rVV10": 119.8, "r²SCAN": 119.9, "PBEsol": 119.3, "LDA": 120.9}, {"member": "Al0.67Sc0.33N", "r²SCAN+rVV10": 113.9, "r²SCAN": 114.3, "PBEsol": 113.3, "LDA": 114.3}], "agreement": {"margin": 0.3, "all methods": {"on_each_member's_sign": {"agree": 2, "disagree": 0}, "on_each_pair's_order": {"agree": 1, "disagree": 0}}, "r²SCAN against r²SCAN+rVV10": {"on_each_member's_sign": {"agree": 2, "disagree": 0}, "on_each_pair's_order": {"agree": 1, "disagree": 0}, "mean_difference": 0.25, "mean_absolute_difference_as_percent_of_the_mean_size": 0.2, "mean_absolute_difference_in_changes_between_members_as_percent_of_their_mean_size": 5.1}, "PBEsol against r²SCAN+rVV10": {"on_each_member's_sign": {"agree": 2, "disagree": 0}, "on_each_pair's_order": {"agree": 1, "disagree": 0}, "mean_difference": -0.55, "mean_absolute_difference_as_percent_of_the_mean_size": 0.5, "mean_absolute_difference_in_changes_between_members_as_percent_of_their_mean_size": 1.7}, "LDA against r²SCAN+rVV10": {"on_each_member's_sign": {"agree": 2, "disagree": 0}, "on_each_pair's_order": {"agree": 1, "disagree": 0}, "mean_difference": 0.75, "mean_absolute_difference_as_percent_of_the_mean_size": 0.6, "mean_absolute_difference_in_changes_between_members_as_percent_of_their_mean_size": 11.9}}}]}